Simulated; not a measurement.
{"formula": "In2Sn5", "space_group": "R-3m", "property": "Mössbauer parameters", "of": {"nucleus": "119Sn"}, "method": {"name": "r²SCAN", "program": "dft", "known_error": "In our tests its isomer shifts missed 27 measured ones by 0.12 mm/s on average, and its splittings were typically a quarter off, and too large for tin(II)."}, "notes": ["The parameters are for atoms at rest. Velocities are for the γ ray of 23.87 keV. The splitting has the sign of eQVzz, for the excited level's tabulated quadrupole moment Q of −132 mb (Stone, IAEA, INDC(NDS)-0833, 2021). A site's number counts its element's sites in the structure's order.", "The isomer shift is against CaSnO₃ or SnO₂, from the density at the nucleus by a straight line that is fitted to the measured shifts of 27 sites. How well it ranks similar crystals hasn't been tested.", "Spin–orbit coupling is left out, which can move the gradients at and beside In and Sn. In our tests it moved some heavy elements' by next to nothing, and Bi's in Bi₂Se₃ by over half.", "The remaining notes are on the crystal's structure and ground state.", "r²SCAN puts grey tin, the reference for Sn, about 0.1 eV per atom too far below white tin, the metal (against the real difference in Mehl et al., arXiv:2010.07168). So a metal's formation energy can be about 0.1 eV too high for each Sn atom, as our fit to measured intermetallics also finds, with a wide scatter. That changes its energy above the hull only where elemental Sn is a competing phase."], "values": {"sites": {"Sn1": {"isomer_shift_mm_per_s": 2.89, "quadrupole_splitting_mm_per_s": 0.17, "Vzz_1e21_V_per_m2": -2.02, "asymmetry": 0, "Vzz_axis": "along c (towards a neighbouring In)"}, "Sn2": {"isomer_shift_mm_per_s": 2.84, "quadrupole_splitting_mm_per_s": 0.15, "Vzz_1e21_V_per_m2": -1.81, "asymmetry": 0, "Vzz_axis": "along c (along its bonds to In and Sn)"}, "Sn3": {"isomer_shift_mm_per_s": 2.86, "quadrupole_splitting_mm_per_s": -0.05, "Vzz_1e21_V_per_m2": 0.58, "asymmetry": 0, "Vzz_axis": "along c (towards a neighbouring Sn)"}}, "mean_isomer_shift_mm_per_s": 2.86}, "structure": {"cell": {"a": 5.339, "c": 22.969}, "sites": [["In", "6c", 0, 0, 0.1417], ["Sn", "3a", 0, 0, 0], ["Sn", "6c", 0, 0, 0.2848], ["Sn", "6c", 0, 0, 0.4248]], "relaxed_in": "r²SCAN", "starting_structure": "a calculated one from the Alexandria database"}, "ground_state": {"method": "r²SCAN", "program": "dft", "energy_above_hull_meV_per_atom": 179, "magnetic_order": "none"}, "notes_on_the_results": {"notes": ["At Sn2, a coarser mesh of k-points changes the quadrupole splitting by 0.01 mm/s.", "At Sn3, a coarser mesh of k-points changes the quadrupole splitting by 0.01 mm/s.", "By Löwdin's projections, Sn1's valence shell holds 1.66 s and 2.28 p electrons, of which the p orbital along the axis of Vzz holds 0.78 electrons, and the two across it 0.75 each on average; Sn2's valence shell holds 1.65 s and 2.29 p electrons, of which the p orbital along the axis of Vzz holds 0.78 electrons, and the two across it 0.75 each on average; Sn3's valence shell holds 1.64 s and 2.28 p electrons, of which the p orbital along the axis of Vzz holds 0.76 electrons, and the two across it 0.76 each on average. These counts move charge from anions to cations, so they compare only between sites with like neighbours, and to about 0.03 electron. In our tests an imbalance of under 0.2 electron followed the gradient poorly. In a few test crystals an s electron was worth about +3.6 mm/s of shift, and a p electron −0.4."]}, "run_times": {"this_property": ["r²SCAN single point with electric field gradients, 2 runs (7 atoms): 7 s (1,323 k-points) and 12 s (2,560 k-points) on 16 vCPUs (AMD EPYC).", "r²SCAN single point (7 atoms, 500 k-points): 17 s on 4 vCPUs (AMD EPYC).", "Together these used 6.2 vCPU-minutes."]}}